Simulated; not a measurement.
{"material": "amorphous GaYO₃ on 3C-SiC", "family": "amorphous insulators on silicon, germanium and other cubic channels", "design": {"channel": "3C-SiC", "host": "Ga", "guest": "Y", "share": 0.5, "nitrogen": 0}, "what": "one cell of amorphous GaYO₃", "formula": "Ga22Y22O66", "method": "Quenched from the melt with the learned potential PET-MAD, which also gave the vibrations, and relaxed with its cell in r²SCAN (our DFT code). The gap with vibrations is from one snapshot, so its difference from the gap at rest is noisy. A gap is at Γ. It passes over one filled level for every 20 anions, and up to as many empty ones that are spread over fewer than ten atoms. The optical permittivity is from r²SCAN in VASP.", "check_against_measurements": {"summary": "This method failed its check, against internal photoemission from one group on 12 channels and photoemission from seven groups on silicon. Between channels, a change in the insulator's conduction edge over the channel's valence edge was 0.68 eV off (root mean square), where 0.5 was allowed and predicting no change gives 0.70. A change of insulator was 0.69 eV off for electrons, against 0.64, and 0.87 for holes, against 0.92. Without silica, both were about twice as far off as predicting no change. Against internal photoemission, the conduction edges of insulators other than silica lay 0.5 eV too low on silicon, on average, and 0.5 eV too high on germanium. Barriers for holes were 0.7 eV too high on average, and Al₂O₃'s and HfO₂'s on silicon 0.9 to 2.3 eV too high. Nine of the alloy channels weren't compared, SiGe among them. The channel's gap, which the barrier for electrons subtracts, is unchecked, as are the density, the permittivity and the bonds.", "properties": {}}, "caveats": ["By our own rule, a cell is partly crystallised if its cations' strongest Bragg peak is over half a perfect crystal's. Glassy ones have 0.15 to 0.4 of it, and some lie between.", "The hybrid's gaps of these glasses can miss those of real films by about 2 eV either way. Silica's is 9.9 eV against a measured 8.9 (Afanas'ev and Stesmans, 2000)."], "quench_ps": 14.7, "partly_crystallised": false, "density_g_cm3": 4.985, "optical_permittivity_zz": 3.536, "gap_ev": {"r2scan": 3.727, "hse06": 4.775, "dielectric_dependent_pbe0": 5.82, "dielectric_dependent_pbe0_with_vibrations": 5.521}, "cations": {"Ga": {"anions_around": 4.409, "median_bond_angstrom": 1.879}, "Y": {"anions_around": 6.591, "median_bond_angstrom": 2.309}}, "largest_force_left_ev_angstrom": 0.043, "structure_from_learned_potential": {"lattice_angstrom": [[11.501, 0.0, 0.0], [0.0, 11.501, 0.0], [0.0, 0.0, 11.501]], "sites_fractional": [["O", 0.9403, 0.253, 0.6487], ["Y", 0.2295, 0.1261, 0.4586], ["O", 0.9229, 0.7034, 0.4326], ["O", 0.0394, 0.9174, 0.8433], ["O", 0.3556, 0.3866, 0.1031], ["Y", 0.2988, 0.0203, 0.1589], ["Y", 0.2099, 0.2746, 0.7103], ["Y", 0.7779, 0.995, 0.1721], ["Ga", 0.6057, 0.5627, 0.5634], ["O", 0.0965, 0.6944, 0.1427], ["Ga", 0.5225, 0.8881, 0.3395], ["O", 0.4543, 0.6037, 0.5523], ["O", 0.6306, 0.5101, 0.7252], ["O", 0.5299, 0.2441, 0.9404], ["O", 0.8233, 0.4788, 0.5729], ["O", 0.5834, 0.91, 0.4857], ["Ga", 0.0048, 0.7817, 0.7531], ["O", 0.8356, 0.8071, 0.7785], ["Y", 0.2089, 0.7119, 0.9809], ["O", 0.7088, 0.122, 0.0461], ["Ga", 0.0713, 0.7318, 0.5156], ["Ga", 0.8822, 0.9223, 0.8948], ["Ga", 0.4417, 0.5148, 0.0715], ["O", 0.9243, 0.9037, 0.2743], ["O", 0.077, 0.2713, 0.8628], ["O", 0.5701, 0.1471, 0.4934], ["O", 0.8743, 0.645, 0.1998], ["Ga", 0.4689, 0.2784, 0.549], ["O", 0.0038, 0.646, 0.6626], ["O", 0.6797, 0.6, 0.4121], ["Y", 0.2436, 0.6548, 0.2941], ["Ga", 0.5952, 0.6116, 0.8558], ["O", 0.4131, 0.7788, 0.2931], ["O", 0.5777, 0.2263, 0.7023], ["O", 0.3369, 0.6333, 0.1112], ["Y", 0.7102, 0.7059, 0.104], ["O", 0.8497, 0.0532, 0.8093], ["Ga", 0.6794, 0.8262, 0.7263], ["O", 0.587, 0.3943, 0.5064], ["O", 0.1728, 0.4659, 0.6912], ["Ga", 0.3782, 0.1577, 0.9341], ["O", 0.1671, 0.0294, 0.2923], ["O", 0.0335, 0.4113, 0.1285], ["O", 0.3804, 0.3801, 0.6389], ["Y", 0.3654, 0.732, 0.6471], ["Ga", 0.0889, 0.3876, 0.2765], ["Ga", 0.9379, 0.3131, 0.8075], ["Ga", 0.9901, 0.753, 0.2653], ["O", 0.3572, 0.1612, 0.5971], ["O", 0.7374, 0.6236, 0.9267], ["O", 0.5266, 0.2658, 0.2155], ["Y", 0.8267, 0.5882, 0.7303], ["O", 0.0235, 0.1048, 0.4603], ["Ga", 0.347, 0.3428, 0.2606], ["Y", 0.58, 0.4632, 0.3163], ["O", 0.7808, 0.2988, 0.8074], ["O", 0.4339, 0.021, 0.3035], ["O", 0.3196, 0.2947, 0.8639], ["Y", 0.4599, 0.8907, 0.9082], ["O", 0.2974, 0.7898, 0.8246], ["O", 0.7034, 0.7116, 0.6143], ["O", 0.0387, 0.6852, 0.8822], ["O", 0.5507, 0.7872, 0.0397], ["Y", 0.2667, 0.482, 0.5191], ["Ga", 0.8289, 0.2522, 0.3128], ["O", 0.8179, 0.8711, 0.029], ["O", 0.2002, 0.2784, 0.2484], ["O", 0.3202, 0.8597, 0.0595], ["O", 0.5724, 0.5648, 0.1521], ["O", 0.2494, 0.1453, 0.0316], ["Y", 0.7363, 0.3168, 0.6136], ["O", 0.5426, 0.7483, 0.7867], ["Ga", 0.0888, 0.5407, 0.7982], ["Y", 0.1822, 0.3281, 0.0175], ["O", 0.0627, 0.8631, 0.6197], ["O", 0.4669, 0.0556, 0.0461], ["Y", 0.9798, 0.5646, 0.0409], ["O", 0.1265, 0.5177, 0.3599], ["O", 0.4734, 0.5293, 0.9152], ["O", 0.8072, 0.9632, 0.5328], ["Y", 0.4866, 0.0321, 0.6326], ["Y", 0.956, 0.0385, 0.6421], ["O", 0.7536, 0.3885, 0.2875], ["O", 0.3919, 0.2491, 0.3924], ["Ga", 0.431, 0.7622, 0.137], ["O", 0.6738, 0.0911, 0.3035], ["Y", 0.6872, 0.1425, 0.8529], ["O", 0.1646, 0.3017, 0.5106], ["O", 0.9061, 0.1358, 0.2344], ["O", 0.2223, 0.6672, 0.5346], ["O", 0.3739, 0.0415, 0.8196], ["O", 0.9432, 0.4752, 0.8411], ["Ga", 0.7124, 0.0683, 0.4606], ["Ga", 0.5672, 0.1814, 0.0846], ["Y", 0.4834, 0.3718, 0.7995], ["Ga", 0.0077, 0.263, 0.5047], ["O", 0.3739, 0.4846, 0.3355], ["Ga", 0.5203, 0.1533, 0.3351], ["O", 0.9626, 0.3436, 0.3722], ["Y", 0.8631, 0.5232, 0.391], ["O", 0.6114, 0.9649, 0.7736], ["O", 0.1628, 0.5204, 0.9493], ["O", 0.6661, 0.8424, 0.2635], ["Y", 0.214, 0.9576, 0.7468], ["Ga", 0.0109, 0.0368, 0.3124], ["O", 0.139, 0.0998, 0.6563], ["O", 0.8017, 0.2065, 0.4681], ["Y", 0.751, 0.7951, 0.4432], ["O", 0.3426, 0.9115, 0.6087], ["O", 0.1187, 0.7784, 0.3626]]}, "structure_after_r2scan": {"lattice_angstrom": [[11.486, -0.122, 0.088], [-0.122, 11.72, -0.088], [0.088, -0.088, 11.251]], "sites_fractional": [["O", 0.9409, 0.2494, 0.6429], ["Y", 0.2285, 0.081, 0.4791], ["O", 0.912, 0.7187, 0.4238], ["O", 0.0458, 0.9019, 0.8628], ["O", 0.3777, 0.3822, 0.1178], ["Y", 0.2955, 0.0132, 0.1632], ["Y", 0.2191, 0.2734, 0.7072], ["Y", 0.7698, 0.9804, 0.1724], ["Ga", 0.6059, 0.5583, 0.5646], ["O", 0.0964, 0.702, 0.1346], ["Ga", 0.518, 0.9037, 0.3455], ["O", 0.4537, 0.6029, 0.5653], ["O", 0.6342, 0.5084, 0.7264], ["O", 0.5382, 0.2321, 0.9439], ["O", 0.8312, 0.478, 0.5758], ["O", 0.5382, 0.8761, 0.5071], ["Ga", 0.0079, 0.7792, 0.7521], ["O", 0.8406, 0.8106, 0.7769], ["Y", 0.2138, 0.7101, 0.9736], ["O", 0.7148, 0.0969, 0.0353], ["Ga", 0.0675, 0.7408, 0.5128], ["Ga", 0.8852, 0.9184, 0.9009], ["Ga", 0.4438, 0.5193, 0.0798], ["O", 0.9248, 0.9081, 0.2619], ["O", 0.0828, 0.2773, 0.8621], ["O", 0.5669, 0.1443, 0.4912], ["O", 0.873, 0.6485, 0.1928], ["Ga", 0.476, 0.2845, 0.5509], ["O", 0.9976, 0.6571, 0.6431], ["O", 0.6797, 0.5912, 0.4134], ["Y", 0.2308, 0.6612, 0.2973], ["Ga", 0.5954, 0.6145, 0.8535], ["O", 0.3968, 0.8066, 0.2899], ["O", 0.5817, 0.2267, 0.7009], ["O", 0.3379, 0.6354, 0.1143], ["Y", 0.7051, 0.6979, 0.1082], ["O", 0.8597, 0.0477, 0.8148], ["Ga", 0.6845, 0.828, 0.7242], ["O", 0.5958, 0.3952, 0.5095], ["O", 0.1653, 0.4583, 0.6863], ["Ga", 0.3829, 0.1552, 0.9414], ["O", 0.1595, 0.0419, 0.2899], ["O", 0.0198, 0.4072, 0.1161], ["O", 0.3897, 0.383, 0.6499], ["Y", 0.3817, 0.7656, 0.6087], ["Ga", 0.0745, 0.4028, 0.2681], ["Ga", 0.9432, 0.312, 0.8053], ["Ga", 0.9847, 0.7589, 0.2615], ["O", 0.3612, 0.1707, 0.588], ["O", 0.7388, 0.6215, 0.9248], ["O", 0.5916, 0.2448, 0.2221], ["Y", 0.8317, 0.5895, 0.7315], ["O", 0.0156, 0.0993, 0.4624], ["Ga", 0.3281, 0.3625, 0.275], ["Y", 0.5961, 0.4358, 0.3093], ["O", 0.7861, 0.2927, 0.8091], ["O", 0.405, 0.0372, 0.3294], ["O", 0.3272, 0.2895, 0.8699], ["Y", 0.465, 0.8879, 0.9046], ["O", 0.3082, 0.7968, 0.8037], ["O", 0.7066, 0.7069, 0.6176], ["O", 0.0484, 0.6735, 0.8699], ["O", 0.5485, 0.7805, 0.0367], ["Y", 0.2866, 0.4974, 0.5388], ["Ga", 0.8382, 0.2627, 0.3057], ["O", 0.8129, 0.8609, 0.0306], ["O", 0.1882, 0.3022, 0.2342], ["O", 0.3193, 0.858, 0.0497], ["O", 0.5753, 0.5571, 0.1633], ["O", 0.2516, 0.1429, 0.0387], ["Y", 0.7451, 0.3194, 0.6137], ["O", 0.5508, 0.7508, 0.7892], ["Ga", 0.0968, 0.5265, 0.8085], ["Y", 0.1873, 0.3257, 0.0216], ["O", 0.0617, 0.8718, 0.6225], ["O", 0.4676, 0.0505, 0.0593], ["Y", 0.9767, 0.5654, 0.0426], ["O", 0.0767, 0.5431, 0.341], ["O", 0.4774, 0.5282, 0.92], ["O", 0.7845, 0.9636, 0.537], ["Y", 0.4813, 0.0405, 0.6352], ["Y", 0.9517, 0.0343, 0.6392], ["O", 0.7756, 0.4004, 0.2787], ["O", 0.4294, 0.2918, 0.3768], ["Ga", 0.4269, 0.7682, 0.1372], ["O", 0.6367, 0.0319, 0.3137], ["Y", 0.6948, 0.1354, 0.8464], ["O", 0.1816, 0.2882, 0.5063], ["O", 0.8886, 0.1308, 0.2351], ["O", 0.2288, 0.6798, 0.5217], ["O", 0.3793, 0.0414, 0.821], ["O", 0.9447, 0.4719, 0.84], ["Ga", 0.7102, 0.0727, 0.4566], ["Ga", 0.5814, 0.1653, 0.084], ["Y", 0.495, 0.3679, 0.8106], ["Ga", 0.0267, 0.2583, 0.5028], ["O", 0.3292, 0.5038, 0.3456], ["Ga", 0.5136, 0.1555, 0.3341], ["O", 0.9682, 0.3387, 0.3777], ["Y", 0.8754, 0.5316, 0.3948], ["O", 0.6132, 0.965, 0.7675], ["O", 0.1722, 0.5176, 0.9554], ["O", 0.6558, 0.8225, 0.266], ["Y", 0.2095, 0.959, 0.7607], ["Ga", 0.0034, 0.0418, 0.3064], ["O", 0.1369, 0.0986, 0.6662], ["O", 0.7871, 0.2097, 0.4532], ["Y", 0.7343, 0.7836, 0.442], ["O", 0.3152, 0.9427, 0.5923], ["O", 0.1133, 0.7924, 0.3613]]}, "run_times": ["r²SCAN and HSE06 on the channel's crystal in our DFT code (8 atoms): 9 s on 16 vCPUs (AMD EPYC).", "melt, quench and vibrations of the glass with PET-MAD, 6 runs (110 atoms): 2,255 to 2,352 s each on 4 vCPUs (AMD EPYC).", "r²SCAN relaxation of the glass in our DFT code, 6 runs (110 atoms): 158 to 882 s each on 16 vCPUs (AMD EPYC, Intel Xeon).", "levels of the glass in our DFT code, once with HSE06 and twice with dielectric-dependent PBE0, 6 runs (110 atoms): 280 to 1,529 s each on 16 vCPUs (AMD EPYC, Intel Xeon).", "melt and quench of the insulator on the channel with PET-MAD, 10 runs (235 atoms): 532 to 2,068 s each on 16 vCPUs (AMD EPYC, Intel Xeon).", "r²SCAN relaxation of the stack in our DFT code, 10 runs (235 atoms): 98 to 202 s each on 16 vCPUs (AMD EPYC, Intel Xeon)."]}